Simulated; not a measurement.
{"formula": "Na2SnTeO6", "space_group": "P2_1/c", "property": "lattice thermal conductivity", "of": {"temperature_K": 300}, "method": {"name": "the phonons' Boltzmann equation with three-phonon, four-phonon and isotope scattering, and wave-like tunnelling between branches, on forces from r²SCAN", "program": "The DFT code, phono3py 4.13 and FourPhonon 1.3, with our own scripts for the force constants", "known_error": "In our test of r²SCAN near 300 K on 44 crystals that are bonded in three dimensions, it lay typically 13% above single crystals' measured values and 50% above polycrystals', and one in ten was off by a factor of 2."}, "notes": ["The conductivity is a mean over directions, for the perfect lattice as it is at 0 K, whether or not that survives to this temperature.", "The force constants were fitted to the forces in 70 randomly displaced supercells, with Born charges found by perturbation theory with r²SCAN.", "The strongest bonds set the cubic forces' share, which says little of a loosely held atom.", "The carriers' medians are weighted by the heat that each mode carries, and that of the free path needn't be the product of the other two. These medians follow whichever modes still carry the heat, so more scattering can raise them.", "Branches are counted from the lowest at each wavevector.", "The phonons' mesh has 405 wavevectors, and a listed mode's share of the heat is that of all its equivalent wavevectors together. The modes nearest Γ also stand for the longer waves that the mesh misses, so their shares, and those of the lowest frequencies, depend on the mesh.", "Tunnelling between branches is in the conductivity, and is left out of the shares of the heat and of the medians.", "An element's sites are numbered in the order in which the structure lists them.", "Wavevectors q are in the reciprocal axes of the conventional cell.", "The values leave out spin–orbit coupling.", "The remaining notes are on the crystal's structure and ground state.", "A real form can lie above another if it is made at high pressure or temperature. DFT can also misrank two forms, as r²SCAN puts rutile above anatase, and hcp Co above bcc.", "The gap of an oxide of Zn, Cd, In or tetravalent Sn in r²SCAN is often half the real one."], "values": {"conductivity_W_per_m_K": 6.3, "conductivity_by_axis_W_per_m_K": {"a": 6.3, "b": 6.1, "c": 6.6}, "principal_conductivities_W_per_m_K": [6.0, 6.1, 6.6], "isotopically_pure_conductivity_W_per_m_K": 6.3, "conductivity_in_100_nm_grains_W_per_m_K": 4.6, "conductivity_by_axis_within_one_100_nm_grain_W_per_m_K": {"a": 4.7, "b": 4.5, "c": 4.8}, "frequency_below_which_heat_is_carried_in_100_nm_grains_cm-1": {"50%": 97, "90%": 268}, "percent_of_heat_by_the_lowest_three_branches_in_100_nm_grains": 65, "lattice_thermal_diffusivity_mm2_per_s": 2.2, "isochoric_heat_capacity_MJ_per_m3_K": 2.81, "heat_carriers": {"median_free_path_nm": 25, "median_speed_km_per_s": 3.5, "median_lifetime_ps": 7.1, "percent_of_heat_capacity_that_carries_half_the_heat": 0.95}, "frequency_below_which_heat_is_carried_cm-1": {"50%": 79, "90%": 223}, "percent_of_heat_by_frequency_cm-1": {"0 to 50": 22, "50 to 100": 42, "100 to 150": 19, "150 to 200": 5, "200 to 250": 4, "250 to 300": 2, "300 to 350": 1, "350 to 400": 1, "over 400": 4}, "percent_of_heat_by_branch": {"1": 28, "2": 23, "3": 23, "4": 5, "5": 2, "6": 1, "7 to 60": 18}, "modes_that_carry_the_most_heat": [{"branch": 3, "at": "q = (1/9, 0, −1/45)", "equivalent_wavevectors": 2, "frequency_cm-1": 50, "speed_km_per_s": 6.2, "lifetime_ps": 22, "percent_of_heat": 2.4}, {"branch": 3, "at": "q = (1/9, 0, −2/9)", "equivalent_wavevectors": 2, "frequency_cm-1": 53, "speed_km_per_s": 6.2, "lifetime_ps": 21, "percent_of_heat": 2.4}, {"branch": 1, "at": "q = (0, 0, 1/5)", "equivalent_wavevectors": 2, "frequency_cm-1": 33, "speed_km_per_s": 3.7, "lifetime_ps": 54, "percent_of_heat": 2.3}, {"branch": 3, "at": "q = (0, 1/9, 0)", "equivalent_wavevectors": 2, "frequency_cm-1": 46, "speed_km_per_s": 6.7, "lifetime_ps": 20, "percent_of_heat": 2.3}, {"branch": 3, "at": "q = (0, 1/9, 1/5)", "equivalent_wavevectors": 4, "frequency_cm-1": 74, "speed_km_per_s": 6.4, "lifetime_ps": 10, "percent_of_heat": 2.1}, {"branch": 3, "at": "q = (1/9, 1/9, −1/45)", "equivalent_wavevectors": 4, "frequency_cm-1": 71, "speed_km_per_s": 6.6, "lifetime_ps": 9.7, "percent_of_heat": 2.0}, {"branch": 3, "at": "q = (1/9, 1/9, −2/9)", "equivalent_wavevectors": 4, "frequency_cm-1": 74, "speed_km_per_s": 6.6, "lifetime_ps": 9.0, "percent_of_heat": 1.9}, {"branch": 1, "at": "q = (1/9, 1/9, −2/9)", "equivalent_wavevectors": 4, "frequency_cm-1": 40, "speed_km_per_s": 3.6, "lifetime_ps": 27, "percent_of_heat": 1.7}], "heat_capacity_weighted_anharmonic_linewidth_percent_of_frequency": 1.8, "cubic_forces_at_classical_thermal_displacements_percent_of_harmonic": 15, "four_phonon_percent_of_heat_carrying_phonons_scattering": 14, "tunnelling_percent_of_conductivity": 9}, "structure": {"cell": {"a": 5.405, "b": 5.483, "c": 9.41, "beta": 125.07}, "sites": [["Na", "4e", 0.2406, 0.0409, 0.7498], ["Sn", "2a", 0, 0, 0], ["Te", "2d", 0.5, 0, 0.5], ["O", "4e", 0.1664, 0.1966, 0.4547], ["O", "4e", 0.2601, 0.7131, 0.4526], ["O", "4e", 0.3487, 0.0251, 0.2589]], "relaxed_in": "r²SCAN", "starting_structure": "a measured one from the Crystallography Open Database"}, "ground_state": {"method": "r²SCAN", "program": "dft", "energy_above_hull_meV_per_atom": 43, "magnetic_order": "none"}, "notes_on_the_results": {"notes": ["The direction of the lowest principal value lies 9° from the normal to b and c.", "The conductivity would be 18% higher without four-phonon scattering, and unchanged in the relaxation-time approximation.", "Our own correction for the longest sound waves, which phono3py's mesh samples poorly, gives 13% of the conductivity.", "The grains' walls are taken to scatter every phonon. The conductivity in grains includes 0.54 W/(m K) of tunnelling, which was calculated again with the walls' scattering added to the modes' widths. The values by axis within one grain include tunnelling.", "Tunnelling isn't calculated again for the mean values without four-phonon scattering and with one isotope of each element, but is held at 0.53 W/(m K).", "By the fitted force constants, the lowest optical mode at Γ is 107 cm⁻¹, moving the atoms mostly along a, with 37% of its kinetic energy on Te, 33% on Sn and 24% on O (12% on O1 and 11% on O2); and the lowest mode of the waves that double the cell, at q = (0, 0, 1/2), is 75 cm⁻¹, moving the atoms mostly along a, with 34% of its kinetic energy on Te, 32% on Sn and 24% on O (11% on O1). A mode can be low because its atoms are heavy, so these shares needn't show which atom is held most loosely.", "A separate calculation of its harmonic spectrum, by frozen waves, found no imaginary mode at its own wavevectors.", "The remaining notes are on the crystal's structure and ground state.", "The crystal lies 43 meV per atom above another structure of this formula, one from our own calculations in space group R3."]}, "run_times": {"this_property": ["Drawing of randomly displaced supercells: 3 s on 4 vCPUs (AMD EPYC).", "r²SCAN single point, 70 runs: from 7 s (60 atoms, 2×2×2 k-mesh) to 19 s (100 atoms, 2×2×2 k-mesh) on 16 vCPUs (AMD EPYC), summing to 13 min.", "r²SCAN single point, 4 runs (60 atoms, 6 k-points): 18 to 19 s each on 4 vCPUs (AMD EPYC), summing to 73 s.", "r²SCAN DFPT permittivity and Born charges with their ground state (20 atoms, 72 k-points, further k-points of its own for the field's response): 1.7 min on 4 vCPUs (AMD EPYC 9R45).", "phono3py and FourPhonon, phonon Boltzmann transport with three-phonon scattering and randomly sampled four-phonon processes, after a fit of force constants to given forces (20 atoms, 405 three-phonon q-points): 5.3 min on 16 vCPUs (Intel Xeon).", "Together these used 5.2 vCPU-hours."]}}